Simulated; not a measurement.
{"formula": "La2LuRhO6", "space_group": "P2_1/c", "property": "band gap", "method": {"name": "HSE06, without phonons or spin–orbit coupling, but for the values that name the coupling", "program": "dft", "known_error": "In our tests on 13 compounds of Ru, Rh or Os without moments, to which it gave under 2.3 eV, HSE06's gap was always wider than the measured one, by 0.35 eV on average."}, "notes": ["If this gap lies between the filled and the empty d levels of Rh, excitations within that shell can absorb light far below it.", "Coordinates of k are in the reciprocal axes of the conventional cell."], "structure": {"cell": {"a": 5.683, "b": 5.847, "c": 9.839, "beta": 124.5}, "sites": [["La", "4e", 0.2653, 0.0516, 0.751], ["Lu", "2a", 0, 0, 0], ["Rh", "2d", 0.5, 0, 0.5], ["O", "4e", 0.1564, 0.0334, 0.2579], ["O", "4e", 0.2615, 0.6983, 0.0531], ["O", "4e", 0.3597, 0.2088, 0.0529]], "relaxed_in": "r²SCAN", "starting_structure": "a guess, made by putting other elements into another crystal's structure, and relaxing or resizing it with learned potentials"}, "values": {"band_gap_eV": 3.7, "gap_type": "indirect", "valence_top_at": "zone-boundary point k = (0.5, 0, 0)", "conduction_bottom_at": "Γ", "least_direct_gap_eV": 3.82, "least_direct_gap_at": "Γ", "band_gap_with_spin_orbit_eV": 3.69}, "ground_state": {"method": "r²SCAN", "program": "dft", "energy_above_hull_meV_per_atom": 12, "band_gap_eV": 2.13, "magnetic_order": "none"}, "notes_on_the_results": {"notes": ["The gap with spin–orbit coupling is HSE06's, less the 0.01 eV that the coupling takes from the gap in r²SCAN on this structure."]}, "run_times": {"this_property": ["HSE06 single point with band energies (20 atoms, 36 k-points, bands at 9 k-points): 57 s on 16 vCPUs (Intel Xeon).", "r²SCAN+SOC single point with band energies (20 atoms, 36 k-points, with a search for the band edges over many further k-points): 29 s on 16 vCPUs (Intel Xeon).", "Together these used 23 vCPU-minutes.", "Of these, the runs added for a study of the band edges with spin–orbit coupling (methods run: r²SCAN+SOC) used 7.7 vCPU-minutes.", "A calculation may also rest on runs that weren't added for it."]}}